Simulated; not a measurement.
{"property": "migration barrier, by several methods", "host": "TiO2", "host_structure": "rutile", "defect": "interstitial Ag", "charge": 2, "unpaired_electrons": 1, "definition": "The highest point of the lowest path that was found on which the guest can travel without end in at least one direction, counted from the defect's lowest form (a form is a relaxed local minimum), at a fixed charge and spin. As for diffusion in equilibrium, the path needn't pass through that form, though a guest that starts there has to get out of it first. The guest may take a host atom's site while that atom stays beside it (within 3.3 Å for the lowest form, unless the path has a lower one, and about 4.5 Å on the way, or 0.3 Å more in the larger cell). It leaves out the energy to form the defect, and any trapping at others. That path is r²SCAN's, for travel along [0 0 1]. A rough first look in r²SCAN tried the charges +2, +1 and 0, and set aside 0, for which it had no lowest form that held its carriers. This one was taken as the lowest of the rest over part of the gap. It needn't be the stable one at a given Fermi level.", "in_every_method": "The structures are r²SCAN's, in fixed supercells on the host's r²SCAN lattice, and the other methods' values are at those. A method shares the doubts of those that it builds on. There is no zero-point, thermal or spin–orbit term, and the two functionals have no added dispersion term. The number of unpaired electrons is held. A charged cell has a uniform background, and no correction, which would nearly cancel in a barrier.", "check_against_measurements": "The only measured barriers of interstitials in oxides were of H, Li and He in TiO₂, SnO₂ and In₂O₃. The methods agreed far better with each other than with those. The search can miss a lower form or path, which no later method would mend, and a measured barrier can include trapping or be along a harder direction.", "methods": [{"method": "r²SCAN", "program": "dft", "how": "Plane-wave PAW DFT, on the host's r²SCAN lattice, with the supercell fixed and all atoms free. Forms were relaxed from many starts and joined by climbing-image elastic bands, in r²SCAN at 420 eV, in 72 sites with one mean-value k-point. The search then went on from its low forms and hops in 270 sites with one mean-value k-point. In all it took 75 relaxations and 56 bands in r²SCAN. r²SCAN's barrier is from single points on the deciding structures, at 520 eV with 2×2×2 k-points. Those runs were made earlier, and aren't among the times below.", "known_error": "It missed 5 measured barriers in oxides by 0.42 eV on average (at worst 1.16 too low).", "doubts": ["Some of these results are doubtful; see the notes after them."], "barrier_eV": 0.44, "notes_on_the_results": {"doubts": ["The test that the top is a first-order saddle didn't settle."]}}, {"method": "HSE06", "program": "dft", "how": "r²SCAN's value, plus the change from r²SCAN to HSE06 in self-consistent single points, in 72 sites at 520 eV with one mean-value k-point.", "known_error": "It missed 5 measured barriers in oxides by 0.44 eV on average (at worst 1.17 too low).", "barrier_eV": 0.54}, {"method": "RPA+ on r²SCAN's orbitals", "program": "dft", "how": "r²SCAN's value, plus the change from r²SCAN to exact exchange with random-phase correlation and a local short-range correction, evaluated once on r²SCAN's orbitals. That is for the whole cell of 72 sites at 500 eV, without the cores' correlation, at the one k-point (½, ½, 0).", "known_error": "It missed 5 measured barriers in oxides by 0.47 eV on average (at worst 1.16 too low). Another k-point moved its change by up to 0.24 eV in a test with a small gap, and by 0.03 or less in four others.", "barrier_eV": 0.38, "each_run_with_its_scf": ["18.4 minutes on 32 vCPUs, with 22 GiB", "13.6 minutes on 32 vCPUs, with 22 GiB"]}, {"method": "RPA+ on HSE06's orbitals", "program": "dft", "how": "HSE06's value, plus the change from HSE06 to exact exchange with random-phase correlation and a local short-range correction, evaluated once on HSE06's orbitals. That is for the whole cell of 72 sites at 500 eV, without the cores' correlation, at the one k-point (½, ½, 0).", "known_error": "It missed 5 measured barriers in oxides by 0.47 eV on average (at worst 1.16 too low). Other k-points moved its change by up to 0.05 eV in five hops in Si and Ge.", "barrier_eV": 0.41, "each_run_with_its_scf": ["22.8 minutes on 32 vCPUs, with 28 GiB", "20.1 minutes on 32 vCPUs, with 28 GiB"]}, {"method": "CCSD(T) embedded in RPA+", "program": "dft", "how": "The value in RPA+ on HSE06's orbitals, plus the change when coupled cluster with singles, doubles and perturbative triples replaces it for a region around the defect, in the same cell and at the same k-point. It keeps about 8 to 11 virtual natural orbitals for each occupied one, with an MP2 correction for more. The rest of the crystal stays in RPA+.", "known_error": "It missed 5 measured barriers in oxides by 0.46 eV on average (at worst 1.13 too low). A larger region or more virtual orbitals moved it by up to 0.03 eV in five simple closed-shell hops.", "why_null": "It wasn't run, since a region of whole shells, with all the nearest neighbours of the atoms that change, would have over about 33 occupied orbitals, the limit that was set for these machines' memory.", "barrier_eV": null}], "structures": {"about": "r²SCAN's places in the smaller cell, in Å, of the atoms near the change, at the minimum and then at the saddle, where like atoms are paired by nearness. The saddle needn't lie beside the minimum, so the arrows needn't show a single hop, and an atom's periodic image may be nearer to the guest than the place that is shown.", "unit_cell_ang": [[4.597, 0.0, 0.0], [0.0, 4.597, 0.0], [0.0, 0.0, 2.953]], "supercell_ang": [[9.194, 0.0, 0.0], [0.0, 9.194, 0.0], [4.597, 4.597, 8.86]], "atoms": ["Ag 0.00 0.00 0.00 → -1.60 -0.56 0.73", "Ti 2.71 -0.66 0.01 → 1.01 -0.56 -0.01", "O 2.04 1.05 0.00 → 2.22 0.81 -0.03", "O 1.83 -1.42 1.45 → 1.62 -1.46 1.52", "O 1.83 -1.41 -1.45 → 1.62 -1.46 -1.54", "O 3.97 -2.07 0.00 → 3.77 -1.93 -0.03", "O -0.34 0.43 1.91 → 0.02 0.50 1.44", "O -0.33 0.44 -1.91 → -0.20 0.31 -1.41", "O -2.48 0.84 0.00 → -2.67 1.07 0.04", "O -0.74 -2.00 0.00 → -0.54 -2.19 0.04", "O -2.95 -1.43 1.53 → -3.22 -1.63 1.45", "O 4.23 0.20 1.34 → 4.37 0.34 1.51", "O 4.23 0.20 -1.34 → 4.36 0.33 -1.54", "O -0.64 2.54 0.00 → -0.70 2.66 -0.05", "O -2.95 -1.43 -1.52 → -3.00 -1.43 -1.41", "O -0.60 -2.03 2.94 → -0.73 -1.96 2.88", "O -2.63 0.92 2.96 → -2.47 0.84 2.88", "Ti -3.63 -0.63 0.00 → -4.22 -0.55 -0.01", "Ti -1.49 -2.86 1.49 → -1.63 -3.18 1.48", "Ti -1.69 1.82 1.54 → -1.58 2.06 1.48", "Ti 2.99 -3.10 1.53 → 2.98 -2.95 1.49", "Ti 3.00 -3.09 -1.54 → 3.00 -2.88 -1.58", "Ti 0.76 -0.61 -2.92 → 0.64 -0.50 -2.91", "Ti -1.70 1.81 -1.57 → -1.65 1.75 -1.49", "Ti 0.76 -0.60 2.92 → 0.72 -0.51 2.96", "Ti 3.08 1.94 1.52 → 3.00 1.83 1.50", "Ti 3.08 1.93 -1.53 → 2.99 1.75 -1.59", "O 2.09 -3.79 0.00 → 2.07 -3.77 0.01", "Ti -1.49 -2.86 -1.49 → -1.55 -2.88 -1.48", "Ti -4.04 -0.62 2.94 → -3.94 -0.62 2.96"]}, "run_times": ["r²SCAN single point, in the DFT code, 2 runs (73 atoms): 16 to 17 s each on 16 vCPUs (AMD EPYC).", "HSE06 single point, in the DFT code, 2 runs (73 atoms): 70 to 71 s each on 16 vCPUs (AMD EPYC).", "RPA+ single point on r²SCAN's orbitals, in the DFT code, 2 runs (73 atoms): 819 to 1,108 s each on 32 vCPUs (AMD EPYC).", "RPA+ single point on HSE06's orbitals, in the DFT code, 2 runs (73 atoms): 1,208 to 1,369 s each on 32 vCPUs (AMD EPYC)."]}